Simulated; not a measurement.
{"formula": "AgSe", "space_group": "C2/c", "property": "electric field gradients and quadrupole couplings", "method": {"name": "r²SCAN", "program": "dft", "known_error": "In our tests on 74 crystals, 83 quadrupole couplings of various elements lay typically 10% from the measured ones, and within 25% four times in five, though small ones can be far off."}, "notes": ["The gradients are for atoms at rest. Vzz is the tensor's principal value of largest size."], "caution": "Some of these results are doubtful; see the notes after them.", "structure": {"cell": {"a": 6.423, "b": 4.468, "c": 6.557, "beta": 106.67}, "sites": [["Ag", "4c", 0.25, 0.25, 0], ["Se", "4e", 0, 0.1225, 0.25]], "relaxed_in": "r²SCAN", "starting_structure": "a calculated one from the Alexandria database"}, "values": {"sites": {"Ag": {"Vzz_1e21_V_per_m2": -8.22, "asymmetry": 0.82, "Vzz_axis": "towards a neighbouring Se"}, "Se": {"Vzz_1e21_V_per_m2": 12.3, "asymmetry": 0.18}}}, "ground_state": {"method": "r²SCAN", "program": "dft", "energy_above_hull_meV_per_atom": 26, "magnetic_order": "none"}, "notes_on_the_results": {"notes": ["By Löwdin's projections, Ag's d orbitals hold 9.73 electrons, and dxy + dx²−y² − (dxz + dyz)/2 − dz² is +0.11, with z along the axis of Vzz. These counts move charge from anions to cations, so they compare only between sites with like neighbours, and to about 0.03 electron. A positive imbalance makes Vzz more positive, but uneven p orbitals, which aren't counted, often outweigh it.", "At Se, a coarser mesh of k-points may change the gradient by up to a quarter, or by 0.04 × 10²¹ V/m² where it is small.", "Where the asymmetry is near 1, Vzz's sign and axis say little."]}, "run_times": {"this_property": ["r²SCAN single point with electric field gradients, 2 runs (4 atoms): 17 s (4,536 k-points) and 44 s (11,774 k-points) on 16 vCPUs (AMD EPYC).", "r²SCAN single point (4 atoms, 2,592 k-points): 15 s on 16 vCPUs (AMD EPYC).", "Together these used 20 vCPU-minutes."]}}